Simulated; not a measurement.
{"material": "GaN/In₀.₁₈₇₅Al₀.₅₆₂₅Ga₀.₂₅N on GaN(0001)", "family": "junctions of wurtzite nitrides and oxides", "design": {"substrate": "GaN", "face": "0001", "first": "GaN", "second": "In0.1875Al0.5625Ga0.25N"}, "junction": "GaN/In₀.₁₈₇₅Al₀.₅₆₂₅Ga₀.₂₅N on GaN(0001)", "substrate": "GaN", "face": "0001", "method": "VASP. Each layer is strained to the substrate's lattice and relaxed in r²SCAN+rVV10. Its band edges are HSE06's, plus the shift that spin–orbit coupling gives the valence edge in r²SCAN. A superlattice of the two, relaxed in r²SCAN, lines them up. An alloy's conduction edge is the centre of its lowest unfolded valley.", "check_against_measurements": {"summary": "Against ten measured wurtzite junctions, all with GaN or ZnO as one side, changes in the barrier for holes were worse than predicting none. That comes from ScAlN on GaN, which missed a second-hand value (Jin et al., 2020, as quoted by Lonergan et al., 2026) by 0.79 eV. Our DFT code gives the same barrier within 0.01, and the cause is unchecked. Scandium was left out of these rules after that was seen. The other nine missed by 0.07 on average, where their measured barriers average only 0.11 and none is over 0.25, so they miss the bar too. Of four barriers for electrons, two came out at about half the measured value, and one at over twice it. Larger barriers are unchecked, and the gaps weren't scored.", "properties": {"barrier for electrons": {"bar": "missed, with only four measured junctions against the six needed, which were 0.18 eV off on barriers that average 0.33", "least_change_taken_as_resolved": "0.35 eV"}, "barrier for holes": {"bar": "missed, with an error in a change of 0.25 eV, or 0.09 without one junction with scandium, where predicting no change has 0.17 and the bar is half of that", "least_change_taken_as_resolved": "0.35 eV"}}, "failed": {"barrier for holes, counting one junction with scandium, which was then left out of the family": "an error in a change of 0.25 eV, against a bar of 0.09 and 0.17 for predicting no change"}}, "limits": "The atoms are at rest and the interfaces abrupt. Each layer is taken as coherent and uniform, whether or not it could be grown so. This method's gaps are mostly too small, by up to about 0.3 eV in cubic III–V compounds, 0.5 in cubic II–VI ones and 0.9 in ZnO, so it can close a narrow gap that is really open. On this polar face the layers' polarisation gives them fields. The barriers are the steps at the interfaces, without those. An alloy's small cell can split its top valence bands without any strain, which lifts its valence edge. The small cell also mixes the valleys, so the conduction edge can lie 0.3 eV above the cell's lowest level, and is then uncertain by about 0.1. The line-up is the mean over two cuts of the alloy's cell, of which the first is shown.", "definition": "A barrier is the step in energy that a carrier meets in passing from the first layer into the second, as the mean of the superlattice's two interfaces. For electrons it is the second layer's conduction edge less the first's, and for holes the first layer's valence edge less the second's.", "barriers_eV": {"HSE06": {"electrons": 0.099, "holes": 0.192}, "HSE06 with spin–orbit coupling": {"electrons": 0.099, "holes": 0.195}}, "alignment_as_calculated": "of type I, with both carriers in the first layer, though its smaller barrier is near enough to zero for the method's error to change the type", "fields_along_0001_in_the_superlattices_layers_MV_per_cm": [-0.4, 1.1], "first_layer": {"material": "GaN", "cell": "four atoms", "unstrained_a_by_Vegards_law_A": 3.182, "mean_strain_in_plane_percent": 0.0, "strain_along_growth_axis_percent": -0.0, "mean_tensile_stress_in_plane_GPa": 0.0, "mean_bond_lengths_A": {"Ga–N": 1.947}, "band_gap_eV": {"HSE06": 3.224, "HSE06 with spin–orbit coupling": 3.223}, "HSE06_valleys_above_conduction_edge_eV": {"Γ": [-0.0], "U": [2.18, 2.18, 2.18], "K": [3.11], "M": [3.15, 3.15, 3.15]}, "r2SCAN_splitting_of_top_two_valence_bands_eV": 0.004, "structure_before_relaxing": {"cell_A": [[3.182, 0.0, 0.0], [-1.591, 2.756, 0.0], [0.0, 0.0, 5.181]], "symbols": ["Ga", "N", "Ga", "N"], "positions_A": [[0.0, 1.837, 1.295], [0.0, 1.837, 3.238], [1.591, 0.919, 3.886], [1.591, 0.919, 0.648]]}, "structure_after_relaxing": {"cell_A": [[3.182, 0.0, 0.0], [-1.591, 2.756, 0.0], [0.0, 0.0, 5.181]], "symbols": ["Ga", "N", "Ga", "N"], "positions_A": [[0.0, 1.837, 1.291], [0.0, 1.837, 3.243], [1.591, 0.919, 3.881], [1.591, 0.919, 0.652]]}}, "second_layer": {"material": "In0.1875Al0.5625Ga0.25N", "cell": "one special quasirandom structure of 32 atoms", "unstrained_a_by_Vegards_law_A": 3.204, "mean_strain_in_plane_percent": -0.69, "strain_along_growth_axis_percent": 0.66, "mean_tensile_stress_in_plane_GPa": -2.8, "mean_bond_lengths_A": {"Al–N": 1.904, "Ga–N": 1.952, "In–N": 2.094}, "band_gap_eV": {"HSE06": 3.515, "HSE06 with spin–orbit coupling": 3.516}, "HSE06_valleys_above_conduction_edge_eV": {"Γ": [0.0], "U": [1.84, 1.91, 1.86], "K": [2.42], "M": [2.81, 2.75, 2.74]}, "r2SCAN_splitting_of_top_two_valence_bands_by_strain_and_the_cells_low_symmetry_eV": 0.09, "structure_before_relaxing": {"cell_A": [[6.364, 0.0, 0.0], [-3.182, 5.511, 0.0], [0.0, 0.0, 10.367]], "symbols": ["Al", "N", "In", "N", "Ga", "N", "Al", "N", "In", "N", "Al", "N", "Ga", "N", "Al", "N", "Al", "N", "Ga", "N", "In", "N", "Al", "N", "Ga", "N", "Al", "N", "Al", "N", "Al", "N"], "positions_A": [[0.0, 1.837, 1.296], [0.0, 1.837, 3.24], [1.591, 0.919, 3.888], [1.591, 0.919, 0.648], [0.0, 1.837, 6.479], [0.0, 1.837, 8.423], [1.591, 0.919, 9.071], [1.591, 0.919, 5.831], [-1.591, 4.593, 1.296], [-1.591, 4.593, 3.24], [0.0, 3.674, 3.888], [0.0, 3.674, 0.648], [-1.591, 4.593, 6.479], [-1.591, 4.593, 8.423], [0.0, 3.674, 9.071], [0.0, 3.674, 5.831], [3.182, 1.837, 1.296], [3.182, 1.837, 3.24], [4.773, 0.919, 3.888], [4.773, 0.919, 0.648], [3.182, 1.837, 6.479], [3.182, 1.837, 8.423], [4.773, 0.919, 9.071], [4.773, 0.919, 5.831], [1.591, 4.593, 1.296], [1.591, 4.593, 3.24], [3.182, 3.674, 3.888], [3.182, 3.674, 0.648], [1.591, 4.593, 6.479], [1.591, 4.593, 8.423], [3.182, 3.674, 9.071], [3.182, 3.674, 5.831]]}, "structure_after_relaxing": {"cell_A": [[6.364, 0.0, 0.0], [-3.182, 5.511, 0.0], [0.0, 0.0, 10.392]], "symbols": ["Al", "N", "In", "N", "Ga", "N", "Al", "N", "In", "N", "Al", "N", "Ga", "N", "Al", "N", "Al", "N", "Ga", "N", "In", "N", "Al", "N", "Ga", "N", "Al", "N", "Al", "N", "Al", "N"], "positions_A": [[-0.004, 1.86, 1.228], [-0.09, 1.962, 3.12], [1.581, 0.958, 3.894], [1.58, 1.05, 0.624], [-0.023, 1.831, 6.551], [-0.024, 1.828, 8.516], [1.573, 0.927, 9.119], [1.502, 0.865, 5.993], [-1.579, 4.565, 1.281], [-1.58, 4.452, 3.389], [0.005, 3.663, 3.919], [0.107, 3.589, 0.524], [-1.603, 4.563, 6.534], [-1.601, 4.58, 8.535], [0.02, 3.668, 9.049], [0.042, 3.677, 5.854], [3.183, 1.857, 1.22], [3.276, 1.949, 3.134], [4.789, 0.934, 3.817], [4.78, 0.94, 0.65], [3.229, 1.844, 6.564], [3.19, 1.828, 8.674], [4.779, 0.897, 9.137], [4.876, 0.823, 5.779], [1.582, 4.577, 1.285], [1.582, 4.548, 3.264], [3.178, 3.68, 3.886], [3.075, 3.606, 0.57], [1.603, 4.594, 6.477], [1.592, 4.602, 8.412], [3.151, 3.679, 9.101], [3.14, 3.783, 5.781]]}}, "superlattice_before_relaxing": {"cell_A": [[6.364, 0.0, 0.0], [-3.182, 5.511, 0.0], [0.0, 0.0, 31.131]], "symbols": ["Ga", "N", "Ga", "N", "Ga", "N", "Ga", "N", "Ga", "N", "Ga", "N", "Ga", "N", "Ga", "N", "Ga", "N", "Ga", "N", "Ga", "N", "Ga", "N", "Ga", "N", "Ga", "N", "Ga", "N", "Ga", "N", "Ga", "N", "Ga", "N", "Ga", "N", "Ga", "N", "Ga", "N", "Ga", "N", "Ga", "N", "Ga", "N", "Al", "N", "In", "N", "Ga", "N", "Al", "N", "In", "N", "Al", "N", "Ga", "N", "Al", "N", "Al", "N", "Ga", "N", "In", "N", "Al", "N", "Ga", "N", "Al", "N", "Al", "N", "Al", "N", "Al", "N", "In", "N", "In", "N", "Al", "N", "Al", "N", "Ga", "N", "Ga", "N", "Al", "N"], "positions_A": [[0.0, 1.837, 1.291], [-0.0, 1.837, 3.243], [1.591, 0.919, 3.881], [1.591, 0.919, 0.652], [0.0, 1.837, 6.471], [-0.0, 1.837, 8.423], [1.591, 0.919, 9.062], [1.591, 0.919, 5.833], [0.0, 1.837, 11.652], [-0.0, 1.837, 13.604], [1.591, 0.919, 14.243], [1.591, 0.919, 11.014], [-1.591, 4.593, 1.291], [-1.591, 4.593, 3.243], [-0.0, 3.674, 3.881], [0.0, 3.674, 0.652], [-1.591, 4.593, 6.471], [-1.591, 4.593, 8.423], [-0.0, 3.674, 9.062], [0.0, 3.674, 5.833], [-1.591, 4.593, 11.652], [-1.591, 4.593, 13.604], [-0.0, 3.674, 14.243], [0.0, 3.674, 11.014], [3.182, 1.837, 1.291], [3.182, 1.837, 3.243], [4.773, 0.919, 3.881], [4.773, 0.919, 0.652], [3.182, 1.837, 6.471], [3.182, 1.837, 8.423], [4.773, 0.919, 9.062], [4.773, 0.919, 5.833], [3.182, 1.837, 11.652], [3.182, 1.837, 13.604], [4.773, 0.919, 14.243], [4.773, 0.919, 11.014], [1.591, 4.593, 1.291], [1.591, 4.593, 3.243], [3.182, 3.674, 3.881], [3.182, 3.674, 0.652], [1.591, 4.593, 6.471], [1.591, 4.593, 8.423], [3.182, 3.674, 9.062], [3.182, 3.674, 5.833], [1.591, 4.593, 11.652], [1.591, 4.593, 13.604], [3.182, 3.674, 14.243], [3.182, 3.674, 11.014], [-0.004, 1.86, 16.771], [-0.09, 1.962, 18.662], [1.581, 0.958, 19.437], [1.58, 1.05, 16.166], [-0.023, 1.831, 22.094], [-0.024, 1.828, 24.059], [1.573, 0.927, 24.662], [1.502, 0.865, 21.535], [-1.579, 4.565, 16.824], [-1.58, 4.452, 18.932], [0.005, 3.663, 19.462], [0.107, 3.589, 16.067], [-1.603, 4.563, 22.077], [-1.601, 4.58, 24.078], [0.02, 3.668, 24.591], [0.042, 3.677, 21.396], [3.183, 1.857, 16.762], [3.276, 1.949, 18.677], [4.789, 0.934, 19.36], [4.78, 0.94, 16.192], [3.229, 1.844, 22.107], [3.19, 1.828, 24.216], [4.779, 0.897, 24.68], [4.876, 0.823, 21.322], [1.582, 4.577, 16.828], [1.582, 4.548, 18.807], [3.178, 3.68, 19.429], [3.075, 3.606, 16.112], [1.603, 4.594, 22.019], [1.592, 4.602, 23.955], [3.151, 3.679, 24.644], [3.14, 3.783, 21.324], [-0.004, 1.86, 27.163], [-0.09, 1.962, 29.055], [1.581, 0.958, 29.829], [1.58, 1.05, 26.558], [-1.579, 4.565, 27.216], [-1.58, 4.452, 29.324], [0.005, 3.663, 29.854], [0.107, 3.589, 26.459], [3.183, 1.857, 27.154], [3.276, 1.949, 29.069], [4.789, 0.934, 29.752], [4.78, 0.94, 26.585], [1.582, 4.577, 27.22], [1.582, 4.548, 29.199], [3.178, 3.68, 29.821], [3.075, 3.606, 26.505]]}, "superlattice_after_relaxing": {"cell_A": [[6.364, 0.0, 0.0], [-3.182, 5.511, 0.0], [0.0, 0.0, 31.131]], "symbols": ["Ga", "N", "Ga", "N", "Ga", "N", "Ga", "N", "Ga", "N", "Ga", "N", "Ga", "N", "Ga", "N", "Ga", "N", "Ga", "N", "Ga", "N", "Ga", "N", "Ga", "N", "Ga", "N", "Ga", "N", "Ga", "N", "Ga", "N", "Ga", "N", "Ga", "N", "Ga", "N", "Ga", "N", "Ga", "N", "Ga", "N", "Ga", "N", "Al", "N", "In", "N", "Ga", "N", "Al", "N", "In", "N", "Al", "N", "Ga", "N", "Al", "N", "Al", "N", "Ga", "N", "In", "N", "Al", "N", "Ga", "N", "Al", "N", "Al", "N", "Al", "N", "Al", "N", "In", "N", "In", "N", "Al", "N", "Al", "N", "Ga", "N", "Ga", "N", "Al", "N"], "positions_A": [[-0.025, 1.839, 1.314], [-0.015, 1.836, 3.257], [1.588, 0.907, 3.855], [1.585, 0.915, 0.808], [0.003, 1.833, 6.458], [0.005, 1.838, 8.411], [1.594, 0.917, 9.049], [1.591, 0.913, 5.814], [0.003, 1.834, 11.632], [0.003, 1.831, 13.579], [1.6, 0.946, 14.243], [1.596, 0.918, 11.0], [-1.598, 4.553, 1.278], [-1.595, 4.571, 3.234], [-0.0, 3.672, 3.88], [0.003, 3.652, 0.594], [-1.591, 4.591, 6.461], [-1.588, 4.592, 8.413], [0.0, 3.674, 9.054], [0.002, 3.673, 5.83], [-1.586, 4.599, 11.655], [-1.585, 4.605, 13.619], [0.027, 3.67, 14.2], [0.001, 3.677, 11.007], [3.194, 1.841, 1.313], [3.191, 1.837, 3.256], [4.77, 0.907, 3.887], [4.766, 0.92, 0.607], [3.179, 1.833, 6.458], [3.182, 1.838, 8.41], [4.776, 0.92, 9.04], [4.773, 0.911, 5.835], [3.19, 1.835, 11.631], [3.195, 1.833, 13.58], [4.78, 0.922, 14.247], [4.778, 0.923, 10.987], [1.586, 4.584, 1.25], [1.588, 4.588, 3.216], [3.176, 3.672, 3.881], [3.165, 3.651, 0.588], [1.591, 4.588, 6.472], [1.593, 4.59, 8.421], [3.187, 3.674, 9.053], [3.179, 3.673, 5.83], [1.597, 4.602, 11.625], [1.6, 4.611, 13.57], [3.17, 3.669, 14.207], [3.191, 3.677, 11.006], [0.004, 1.86, 16.799], [-0.085, 1.959, 18.685], [1.584, 0.958, 19.459], [1.602, 1.066, 16.207], [-0.022, 1.835, 22.105], [-0.028, 1.833, 24.065], [1.568, 0.93, 24.662], [1.503, 0.867, 21.553], [-1.577, 4.574, 16.838], [-1.576, 4.454, 18.947], [0.011, 3.666, 19.472], [0.11, 3.587, 16.122], [-1.601, 4.565, 22.089], [-1.604, 4.582, 24.085], [0.016, 3.671, 24.602], [0.044, 3.68, 21.405], [3.197, 1.858, 16.813], [3.283, 1.951, 18.713], [4.796, 0.931, 19.382], [4.78, 0.955, 16.225], [3.231, 1.848, 22.116], [3.186, 1.831, 24.221], [4.775, 0.9, 24.681], [4.878, 0.824, 21.338], [1.597, 4.579, 16.833], [1.591, 4.549, 18.816], [3.185, 3.685, 19.449], [3.091, 3.587, 16.136], [1.603, 4.596, 22.032], [1.587, 4.604, 23.961], [3.146, 3.683, 24.646], [3.141, 3.788, 21.339], [-0.013, 1.859, 27.161], [-0.101, 1.953, 29.05], [1.584, 0.971, 29.831], [1.57, 1.054, 26.551], [-1.591, 4.573, 27.214], [-1.598, 4.462, 29.321], [-0.007, 3.662, 29.824], [0.099, 3.594, 26.469], [3.174, 1.858, 27.137], [3.265, 1.949, 29.037], [4.762, 0.949, 29.757], [4.773, 0.941, 26.579], [1.578, 4.583, 27.224], [1.58, 4.555, 29.208], [3.172, 3.66, 29.813], [3.066, 3.611, 26.501]]}, "run_times": ["r²SCAN+rVV10 relaxation of a strained layer in VASP, 2 runs (4 to 32 atoms): 84 to 1,510 s each on 16 vCPUs (AMD EPYC, Intel Xeon).", "r²SCAN and HSE06 levels of a strained layer in VASP, 2 runs (4 to 32 atoms): 319 to 1,869 s each on 16 vCPUs (AMD EPYC, Intel Xeon).", "r²SCAN levels of a strained layer, without and with spin–orbit coupling, in VASP, 2 runs (4 to 32 atoms): 88 to 994 s each on 16 vCPUs (AMD EPYC, Intel Xeon).", "r²SCAN relaxation of the superlattice in VASP, 2 runs (96 atoms): 2,925 to 3,038 s each on 60 vCPUs (Intel Xeon)."]}